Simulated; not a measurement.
{"formula": "SrY3S4", "space_group": "Cmmm", "property": "orbital make-up of the electronic states", "method": {"name": "r²SCAN, with Löwdin's projections of the states", "program": "our DFT code", "known_error": "In our tests on 61 crystals, our DFT code and VASP agreed within 0.05 eV on a centre and 1 point on a share nine times in ten, but another choice of orbitals often changes a share by 10 to 60% of itself, and typically moves a centre by 0.1 eV, or by 0.3 for an early metal's d and 0.7 for a metal's p."}, "notes": ["Our DFT code projects the states on free atoms' orbitals, made orthogonal by Löwdin's method, and our own script averages over energy, so counts and shares are approximate.", "A shell's centre is the mean energy of the middle 80% of its filled states, over all its element's atoms, and its marks are the means around their 10% and 90% points. Its count includes its share of the bonds, so a formally empty shell has one too.", "Energies are from the Fermi level, and states are counted down to −17 eV. A shell may have gaps between its marks, so its centre is a mean and needn't be a level. Weight in a distant band can pull a mark far out, and the centre too.", "Densities of states are of both spins, and are converged to about 5%, except beside narrow peaks and in dips. Those at the Fermi level are averaged over about 0.1 eV, so beside a steep edge they take in its tail.", "The rest of the states lies in shells that aren't named, such as most elements' outer s, or in no orbital, as between the atoms. Most metals' empty p shells aren't projected on, so their neighbours' counts and shares take in part of that weight.", "The empty d shell of Sr is projected on for the shares, and not for the counts.", "The d shells of Sr and Y are wide enough to take in part of the neighbours' states, so their weight in the filled states and at the Fermi level can be too high."], "structure": {"cell": {"a": 8.001, "b": 11.273, "c": 3.964}, "sites": [["Sr", "2a", 0, 0, 0], ["Y", "2b", 0.5, 0, 0], ["Y", "4f", 0.25, 0.25, 0.5], ["S", "4h", 0.2621, 0, 0.5], ["S", "4i", 0, 0.2557, 0]], "relaxed_in": "r²SCAN", "starting_structure": "a calculated one from the Alexandria database"}, "values": {"filled_shells": {"Y 4d": {"electrons_per_atom": 2.2, "centre_eV": null, "lower_mark_eV": null, "upper_mark_eV": -0.3}, "S 3p": {"electrons_per_atom": 4.8, "centre_eV": -5.29, "lower_mark_eV": -6.4, "upper_mark_eV": -4.4}}, "states_at_the_fermi_level_per_eV_per_atom": 0.39, "mean_states_per_eV_per_atom_in_ranges_from_the_fermi_level": {"−1.5 to 0 eV": 0.23, "−0.3 to 0 eV": 0.33, "0 to 0.3 eV": 0.43, "0 to 1.5 eV": 0.57}, "shares_at_the_fermi_level_percent": {"Y 4d": 75, "Sr 4d": 10, "S 3p": 8, "the rest": 8}, "states_at_the_fermi_level_per_eV_per_atom_of_its_element": {"Sr 4d": 0.3, "Y 4d": 0.78, "S 3p": 0.065}}, "ground_state": {"method": "r²SCAN", "program": "our DFT code", "energy_above_hull_meV_per_atom": 38, "magnetic_order": "none"}, "notes_on_the_results": {"notes": ["Part of Y 4d lies far down, among the s bands, which pull its lower mark down to −11.4 eV, and can pull its centre too, which comes out at −4.08 eV, so neither is given as a value.", "Within 1.5 eV of the Fermi level the density of states, per eV and atom and averaged over about 0.1 eV, is highest (0.80) at the upper end of that range. Within 1.5 eV of the Fermi level it is lowest (0.10) at the lower end of that range."]}, "run_times": {"this_property": ["Our DFT code, r²SCAN single point with density of states, 2 runs (8 atoms, 324 k-points, 1,700-point k-mesh for the density of states): 14 to 16 s each on 16 vCPUs (AMD EPYC).", "Of these, the runs added for the analysis of the shells (methods run: r²SCAN) used 3.7 vCPU-minutes.", "Of these, the runs added for the analysis of the Fermi level (methods run: r²SCAN) used 4.3 vCPU-minutes.", "A calculation may also rest on runs that weren't added for it."]}}